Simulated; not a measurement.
{"formula": "ScO", "space_group": "P6_3/m", "property": "Bader charges", "method": {"name": "r²SCAN, with Bader's analysis of an all-electron density by linearised augmented plane waves (LAPW), on the structure that was relaxed by PAW", "program": "The DFT code, after a first analysis in the DFT code", "known_error": "LAPW is used since a first analysis by PAW showed a very flat density between the atoms. There a small change of the density can create, remove or multiply the electrons outside the atoms, and the DFT code warns that even a small error or strain can change an atom's charge by over 1 e. We give no figure for LAPW's own error, and these values are for one functional, one volume and one k-mesh, and for its default basis. A larger basis can still change or remove a faint maximum."}, "notes": ["A Bader charge is not an oxidation state: in a salt it's usually smaller, and in an alloy it also counts how the atoms share the space.", "Our own script averages the atoms' charges, and gives any maximum of the density on a bond between two like atoms of a non-metal or metalloid to those atoms.", "Electrons between the atoms, as in an electride, count as an atom's unless the density has a maximum there."], "caution": "The crystal's structure or ground state is in some doubt; see the notes after the results.", "structure": {"cell": {"a": 8.03, "c": 3.519}, "sites": [["Sc", "6h", 0.1262, 0.4406, 0.25], ["O", "6h", 0.0308, 0.6584, 0.25]], "relaxed_in": "r²SCAN", "starting_structure": "a calculated one from the Alexandria database"}, "values": {"mean_charges_e": {"Sc": 1.51, "O": -1.48}, "mean_basin_volumes_Å3": {"Sc": 13.6, "O": 17.4}, "electrons_outside_the_atoms_per_formula_unit": 0.03}, "ground_state": {"method": "r²SCAN", "program": "dft", "energy_above_hull_meV_per_atom": 115, "magnetic_order": "none"}, "notes_on_the_results": {"notes": ["The density has maxima away from the nuclei, whose 0.03 electrons per formula unit belong to no atom.", "Those maxima are faint: on the way to a nearby nucleus the density falls by at most 0.018%. The charges of a formula unit's atoms add up to the electrons outside the atoms, and so depend on them too.", "A run by PAW on the same build, with a cutoff of 700 eV, has 0.04 electrons per formula unit outside the atoms, and the same charges within 0.01 e.", "The basins leave out 5% of the cell, where the density is under 0.001 electrons per bohr³ or belongs to no atom.", "The remaining notes are on the crystal's structure and ground state.", "Another structure of this formula, one from the Materials Project in space group Fm-3m, lies 17 meV per atom below the crystal."]}, "run_times": {"this_property": ["r²SCAN single point with Bader charges (12 atoms, 504 k-points): 58 s on 4 vCPUs (Intel Xeon).", "r²SCAN all-electron LAPW single point with Bader charges (12 atoms, 504 k-points): 2.3 min on 4 vCPUs (Intel Xeon).", "r²SCAN single point with Bader charges (12 atoms, 504 k-points, 700 eV cutoff): 23 s on 4 vCPUs (Intel Xeon).", "Together these used 15 vCPU-minutes."]}}